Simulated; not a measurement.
{"material": "Cu₂WS₄ on antimonene", "family": "stacked monolayers of unlike semiconductors", "design": {"first": "antimonene", "second": "Cu2WS4"}, "what": "The band offsets of one monolayer on another. The barrier for an electron is the second sheet's conduction edge less the first's, and for a hole the first's valence edge less the second's. Where a sheet's two faces are of different elements, the one named last faces the other sheet. A polar sheet's free structure may be given either way up. No sheet's stability was tested. Structures are Cartesian, in Å.", "method": "The programs are VASP 6.6.1 (our patched build r9) and our DFT code, both without spin polarisation. Each free sheet is relaxed in r²SCAN+rVV10 in VASP, within its structure type, after a rough relaxation in PBEsol. Its band edges against the vacuum are from HSE06 in VASP, plus a shift by spin–orbit coupling. Its r²SCAN edges, which are given for comparison, are also VASP's, without the coupling. For antimonene, the spin–orbit shift is from r²SCAN in VASP. For Cu₂WS₄, the spin–orbit shift is from r²SCAN in VASP. A slightly strained common cell gives the spacing, the binding and the dipole that joining makes, which is added to the offsets. The stack is relaxed in r²SCAN+rVV10 in VASP, with no dipole correction, and then in our DFT code, with a dipole correction, to forces of 0.03 eV/Å. Its binding and dipole are from single points in r²SCAN+rVV10 in our DFT code, with a dipole correction and without spin–orbit coupling. The common cell stands for a twisted or incommensurate stack, on which the spacing and binding depend. The sheets' mixing of states and screening of each other are left out, as are excitons, and an alloy is one ordered cell. The check against measurements used only VASP, with spin–orbit shifts from r²SCAN, so the steps in our DFT code are untested against measurement.", "check_against_measurements": {"summary": "No barrier for electrons was scored against a measurement in this family. Five between dichalcogenides of Mo, W or Pt were missed by 0.07 eV on average (Baranowski 2017, Li 2021, Catanzaro 2023, Zhao 2024, Zhang 2025). The one that was found for another sheet, from MoS₂ into BN, is converted from two measurements for holes that disagree (Xing 2020, Huberich 2026), and the calculation is 1.3 eV under their mean. The barrier for holes failed its check, mostly through doubtful measurements that it missed by up to 2.8 eV, as from WSe₂ into SnS₂ (Zribi 2019). It was 0.4 to 0.5 eV too small into BN from three dichalcogenides (Ulstrup 2019, Sushko 2020, Magorrian 2022), and 0.4 too large from MoSe₂ into PbI₂ (Xiao 2020). From WS₂ into GaS it is 0.97 eV, against 0.58 for stoichiometric GaS and 0.92 for a sulphur-poor film (Lu 2021). The least change below is a guess from those misses. No binding energy was checked.", "properties": {"barrier for electrons": {"bar": "unchecked", "least_change_taken_as_resolved": "0.6 eV"}}, "failed": {"barrier for holes": "an error in a change of 1.12 eV, against a bar of 0.35 and 1.07 for predicting no change, mostly through three doubtful measurements among nine"}}, "caution": "Some of these results are doubtful; see the notes after them.", "first": {"name": "antimonene", "formula": "Sb", "structure_type": "a buckled honeycomb", "edges_against_the_facing_vacuum_eV": {"r2SCAN": {"valence": -5.048, "conduction": -3.543}, "HSE06": {"valence": -5.178, "conduction": -3.441}, "HSE06_with_spin_orbit_shift": {"valence": -4.907, "conduction": -3.442}}, "edges_in_this_cell's_zone": ["Γ", "0.59 Å⁻¹ from Γ"], "gap_eV": 1.466, "least_direct_gap_eV": 1.919, "vacuum_rise_from_far_to_facing_side_eV": -0.0, "before_relaxing": {"symbols": ["Sb", "Sb"], "cell": [[4.292, 0.0, 0.0], [-2.146, 3.716981, 0.0], [0.0, 0.0, 15.506512]], "positions": [[0.0, 0.0, 7.0], [0.0, 2.477987, 8.506512]]}, "relaxed": {"symbols": ["Sb", "Sb"], "cell": [[4.071427, 0.0, 0.0], [-2.035714, 3.525959, 0.0], [0.0, 0.0, 15.631252]], "positions": [[0.0, 0.0, 7.0], [0.0, 2.35064, 8.631252]]}}, "second": {"name": "Cu2WS4", "formula": "Cu2WS4", "structure_type": "tetrahedra that share edges", "edges_against_the_facing_vacuum_eV": {"r2SCAN": {"valence": -5.864, "conduction": -4.085}, "HSE06": {"valence": -6.38, "conduction": -3.859}, "HSE06_with_spin_orbit_shift": {"valence": -6.376, "conduction": -3.891}}, "edges_in_this_cell's_zone": ["0.82 Å⁻¹ from Γ", "0.06 Å⁻¹ from Γ"], "gap_eV": 2.485, "least_direct_gap_eV": 2.894, "vacuum_rise_from_far_to_facing_side_eV": 0.0, "before_relaxing": {"symbols": ["Cu", "S", "S", "W", "S", "S", "Cu"], "cell": [[5.444, 0.0, 0.0], [0.0, 5.444, 0.0], [0.0, 0.0, 16.394408]], "positions": [[2.722, 0.0, 8.197204], [1.296216, 1.296216, 7.0], [4.147784, 1.296216, 9.394408], [0.0, 0.0, 8.197204], [1.296216, 4.147784, 9.394408], [4.147784, 4.147784, 7.0], [0.0, 2.722, 8.197204]]}, "relaxed": {"symbols": ["Cu", "S", "S", "W", "S", "S", "Cu"], "cell": [[5.394878, 0.0, 0.0], [0.0, 5.394878, 0.0], [0.0, 0.0, 16.58232]], "positions": [[2.697439, 0.0, 8.29116], [1.288428, 1.288428, 7.0], [4.10645, 1.288428, 9.58232], [0.0, 0.0, 8.29116], [1.288428, 4.10645, 9.58232], [4.10645, 4.10645, 7.0], [0.0, 2.697439, 8.29116]]}}, "alignment": "type II, with electrons in Cu₂WS₄ and holes in antimonene, 1.12 eV apart", "barriers_from_first_into_second_eV": {"electron": -0.35, "hole": 1.369}, "stack": {"principal_strains": [[0.0212, -0.0134], [0.014, -0.0199]], "spacing_A": 3.275, "rigid_binding_meV_per_A2": 13.2, "rise_of_second_sheet_by_the_dipole_eV": 0.1, "before_relaxing": {"symbols": ["Sb", "Sb", "Sb", "Sb", "Sb", "Sb", "Sb", "Sb", "Sb", "Sb", "Sb", "Sb", "Sb", "Sb", "Sb", "Sb", "Sb", "Sb", "Sb", "Sb", "Sb", "Sb", "Sb", "Sb", "Cu", "S", "S", "W", "S", "S", "Cu", "Cu", "S", "S", "W", "S", "S", "Cu", "Cu", "S", "S", "W", "S", "S", "Cu", "Cu", "S", "S", "W", "S", "S", "Cu", "Cu", "S", "S", "W", "S", "S", "Cu", "Cu", "S", "S", "W", "S", "S", "Cu"], "cell": [[12.139032, 0.0, 0.0], [-4.445947, 14.296844, 0.0], [0.0, 0.0, 22.137572]], "positions": [[5.769814, 10.722633, 7.0], [5.836414, 8.339825, 8.631252], [7.892886, 7.148422, 7.0], [7.959487, 4.765614, 8.631252], [10.015959, 3.574211, 7.0], [10.08256, 1.191403, 8.631252], [1.72347, 10.722633, 7.0], [1.79007, 8.339825, 8.631252], [3.846542, 7.148422, 7.0], [3.913143, 4.765614, 8.631252], [5.969615, 3.574211, 7.0], [6.036215, 1.191403, 8.631252], [8.092688, 0.0, 7.0], [3.713341, 11.914036, 8.631252], [-2.322874, 10.722633, 7.0], [-2.256274, 8.339825, 8.631252], [-0.199802, 7.148422, 7.0], [-0.133201, 4.765614, 8.631252], [1.923271, 3.574211, 7.0], [1.989871, 1.191403, 8.631252], [4.046344, 0.0, 7.0], [-0.333003, 11.914036, 8.631252], [0.0, 0.0, 7.0], [7.759685, 11.914036, 8.631252], [-0.630793, 9.701229, 13.846412], [1.182288, 10.37682, 15.137572], [-0.15721, 7.887494, 12.555252], [0.651388, 12.084037, 13.846412], [3.682959, 9.132157, 12.555252], [2.343461, 6.642832, 15.137572], [3.045056, 10.892633, 13.846412], [4.156542, 7.318422, 13.846412], [5.969623, 7.994012, 15.137572], [4.630126, 5.504687, 12.555252], [5.438723, 9.701229, 13.846412], [8.470295, 6.74935, 12.555252], [7.130797, 4.260024, 15.137572], [7.832391, 8.509826, 13.846412], [8.943878, 4.935615, 13.846412], [-1.382074, 5.611205, 15.137572], [9.417461, 3.12188, 12.555252], [-1.912974, 7.318422, 13.846412], [1.118598, 4.366542, 12.555252], [-0.2209, 1.877217, 15.137572], [0.480694, 6.127018, 13.846412], [1.592181, 2.552807, 13.846412], [3.405262, 3.228398, 15.137572], [2.065764, 0.739072, 12.555252], [2.874362, 4.935615, 13.846412], [5.905933, 1.983735, 12.555252], [0.120488, 13.791254, 15.137572], [5.268029, 3.744211, 13.846412], [6.379516, 0.17, 13.846412], [8.192597, 0.84559, 15.137572], [2.407152, 12.653109, 12.555252], [7.661697, 2.552807, 13.846412], [6.247321, 13.897772, 12.555252], [4.907823, 11.408446, 15.137572], [10.055365, 1.361404, 13.846412], [6.720904, 12.084037, 13.846412], [-3.605047, 12.759627, 15.137572], [7.194487, 10.270302, 12.555252], [0.31, 0.17, 13.846412], [-1.104376, 11.514964, 12.555252], [-2.443874, 9.025639, 15.137572], [-1.74228, 13.27544, 13.846412]]}, "relaxed": {"symbols": ["Sb", "Sb", "Sb", "Sb", "Sb", "Sb", "Sb", "Sb", "Sb", "Sb", "Sb", "Sb", "Sb", "Sb", "Sb", "Sb", "Sb", "Sb", "Sb", "Sb", "Sb", "Sb", "Sb", "Sb", "Cu", "S", "S", "W", "S", "S", "Cu", "Cu", "S", "S", "W", "S", "S", "Cu", "Cu", "S", "S", "W", "S", "S", "Cu", "Cu", "S", "S", "W", "S", "S", "Cu", "Cu", "S", "S", "W", "S", "S", "Cu", "Cu", "S", "S", "W", "S", "S", "Cu"], "cell": [[12.139032, 0.0, 0.0], [-4.445947, 14.296844, 0.0], [0.0, 0.0, 21.671001]], "positions": [[5.728212, 10.626521, 7.212998], [5.768628, 8.315116, 8.917038], [7.789108, 7.119627, 7.283324], [7.827622, 4.717684, 8.849718], [9.816113, 3.586622, 7.123303], [9.985742, 1.181847, 8.67313], [1.672385, 10.67236, 7.128739], [1.700095, 8.344425, 8.808436], [3.776092, 7.133294, 7.251671], [3.739188, 4.686783, 8.753059], [5.844235, 3.579778, 7.147945], [5.911426, 1.128991, 8.637429], [3.54977, 14.235859, 7.066978], [3.66876, 11.900627, 8.737023], [-2.423357, 10.679259, 7.154068], [-2.333832, 8.371841, 8.861552], [-0.332592, 7.172241, 7.195889], [-0.267426, 4.742876, 8.714786], [1.750939, 3.621645, 7.012369], [1.877988, 1.206109, 8.552598], [-0.517769, 14.276521, 6.955], [-0.38308, 11.966734, 8.658923], [7.535523, 14.256637, 7.013244], [7.713469, 11.97509, 8.745553], [-0.585447, 9.660337, 13.364784], [1.296596, 10.290703, 14.574415], [-0.192479, 7.872692, 11.975779], [0.673098, 12.058199, 13.370582], [3.818224, 9.169694, 11.956457], [2.354623, 6.751422, 14.573254], [3.092554, 10.917553, 13.232889], [4.216651, 7.381586, 13.340381], [6.013131, 8.040971, 14.644789], [4.732996, 5.525543, 12.099813], [5.50717, 9.753083, 13.307397], [8.519478, 6.759546, 12.033929], [7.243085, 4.25225, 14.65419], [7.88544, 8.511172, 13.379835], [9.001892, 4.899458, 13.290403], [-1.280685, 5.506787, 14.538662], [9.374568, 3.09677, 11.920701], [-1.871743, 7.280553, 13.328592], [1.324614, 4.392654, 11.972229], [-0.211152, 1.978763, 14.538219], [0.549216, 6.126514, 13.24873], [1.694179, 2.591043, 13.353686], [3.470092, 3.262995, 14.692695], [2.191575, 0.729949, 12.116705], [2.971603, 4.984972, 13.363965], [5.918489, 2.014872, 12.085937], [0.19119, 13.780492, 14.707375], [5.344946, 3.769873, 13.448768], [6.393673, 0.157507, 13.343972], [8.300745, 0.759758, 14.528512], [2.308515, 12.654208, 11.964681], [7.710803, 2.529272, 13.313684], [6.435802, 13.928884, 11.92782], [4.928511, 11.527749, 14.519808], [10.119581, 1.363602, 13.206453], [6.803502, 12.122458, 13.290028], [-3.5955, 12.781682, 14.675271], [7.267139, 10.259342, 12.024919], [0.39278, 0.208762, 13.330889], [-1.102541, 11.516724, 12.130164], [-2.389659, 8.993381, 14.660215], [-1.693449, 13.273583, 13.485276]]}}, "notes_on_the_results": {"warnings": ["One barrier is too near zero for this method to settle the type of alignment.", "Cu₂WS₄ isn't polar when free, but distorts in the stack. By our DFT code's single point on that sheet alone, the vacuum level then rises by 0.05 eV across it (3% of the smaller gap), from the first sheet's side to the second's. The dipole and the barriers leave that step out.", "In this cell antimonene ripples by 0.4 Å from crest to trough, in r²SCAN+rVV10. The spacing is between the faces' mean heights, and the binding is against the sheets held in that shape."]}, "run_times": ["relaxation in r²SCAN+rVV10, in our DFT code (66 atoms): 61 s on 16 vCPUs (AMD EPYC).", "single point in r²SCAN+rVV10, in our DFT code, 2 runs (42 to 66 atoms): 23 s each on 16 vCPUs (AMD EPYC, Intel Xeon).", "single point in r²SCAN+rVV10, in our DFT code (24 atoms): 50 s on 8 vCPUs (Intel Xeon)."]}